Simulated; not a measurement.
{"formula": "V5Mo4Co", "space_group": "P4/mmm", "property": "plasma frequency and Fermi velocity", "method": {"name": "r²SCAN", "program": "The DFT code and BoltzTraP2 26.3.1", "known_error": "In our tests on 28 metals, its plasma frequencies missed the measured ones by 13% in the median and were mostly too high, most of all in the magnets Fe and FeSn, at 1.7 and 2.6 times the measured."}, "notes": ["BoltzTraP2 interpolated the bands from 2420 irreducible k-points. The sums over the Fermi surface are at 300 K, without spin–orbit coupling. The plasma frequency is Drude's, unscreened. All electrons are taken to have one mean free path λ, which isn't calculated. Correlations that make electrons heavier are left out.", "These are the figures of the magnetic order that is given, and can change much with that order.", "The remaining notes are on the crystal's structure and ground state.", "r²SCAN puts the magnetic metals Cr, Fe and Co too low in energy beside many of their compounds, so one that has been made can seem unstable, most of all where that element is among its competing phases.", "r²SCAN can give a metal moments that are too large, or that the real one lacks, and can choose the wrong order."], "caution": "The crystal's structure or ground state is in some doubt; see the notes after the results.", "structure": {"cell": {"a": 3.04, "c": 15.01}, "sites": [["V", "1a", 0, 0, 0], ["V", "2g", 0, 0, 0.2053], ["V", "2g", 0, 0, 0.4064], ["Mo", "2h", 0.5, 0.5, 0.102], ["Mo", "2h", 0.5, 0.5, 0.307], ["Co", "1d", 0.5, 0.5, 0.5]], "relaxed_in": "r²SCAN", "starting_structure": "a calculated one from the Alexandria database"}, "values": {"plasma_frequency_eV": 5.46, "rms_fermi_velocity_1e5_m_per_s": 4.46, "resistivity_times_mean_free_path_1e-16_ohm_m2": 8.63, "lowest_plasma_frequency_eV": 4.32, "highest_plasma_frequency_eV": 5.95, "resistivity_times_mean_free_path_along_best_axis_1e-16_ohm_m2": 7.24, "resistivity_times_mean_free_path_along_worst_axis_1e-16_ohm_m2": 14.1, "spin_polarisation_of_current_percent": -15}, "ground_state": {"method": "r²SCAN", "program": "dft", "energy_above_hull_meV_per_atom": 36, "magnetic_order": "ferromagnetic", "kind_of_order_is_decided_in_this_method": false}, "notes_on_the_results": {"notes": ["The plasma frequency is 5.95 eV in the ab plane and 4.32 along c, with a root mean square of 5.46.", "The resistivity times λ is 7.24 × 10⁻¹⁶ Ω m² in the ab plane and 14.1 along c, with a harmonic mean of 8.63.", "The mean plasma frequency is 3.55 eV for the majority spin and 4.15 eV for the minority spin, which add in squares. In these sums the two spins have 0.49 and 0.31 states per eV and atom, with root-mean-square velocities of 3.69 and 5.46 × 10⁵ m/s. With one relaxation time, the current's spin polarisation is 15%, in favour of the minority spin.", "The remaining notes are on the crystal's structure and ground state.", "The magnetic order is undecided, since the lowest states are too close to rank with confidence."]}, "run_times": {"this_property": ["r²SCAN single point with band energies, 14 runs (10 atoms, 1,024 k-points, spin-polarised): from 17 s (bands at 484 k-points) to 71 s (bands at 320 k-points) on 16 vCPUs, summing to 7.8 min.", "BoltzTraP2, band interpolation and Boltzmann transport, 5 runs (10 atoms): from 9 s (28 bands, 70 irreducible k-points) to 54 s (29 bands, 2,420 irreducible k-points) on 4 vCPUs (Intel Xeon), summing to 1.8 min.", "Together these used 2.2 vCPU-hours."]}}